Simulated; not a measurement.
{"film": "amorphous In–Ga–Zn oxide (In:Ga:Zn = 3:1:1)", "defect": "one added H", "method": "Plane-wave PAW DFT in VASP 6.6.1, with the potentials In_d, Ga_d_GW, Zn, O and H, at 450 eV, in a periodic amorphous cell of about 72 metal atoms, made self-consistent at the one k-point (¼, ¼, ¼). Each run begins with a rough one in PBEsol, which in a charged cell gives a BRMIX warning, as it starts from neutral atoms. Every run is a single point at a structure that r²SCAN relaxed in our DFT code, in a cell that a learned potential had quenched. A defect's structure is a minimum from a search about one site. It needn't be the lowest there, nor its charge the stable one. The cell has one defect for about 100 O, and a uniform background cancels any charge. Its O are matched to the perfect film's by the least movement, which also names any vacant site, and a distance from the defect is from the nearest of that site and its H. r²SCAN and LAK are meta-GGAs, and HSE06 is a screened hybrid. A quadrupole coupling, as NMR sees it, is C_Q = eQV_zz/h, where V_zz is the largest principal value in size of the electric field gradient at the nucleus, with the atoms at rest and no spin. η is that tensor's asymmetry, from 0 to 1, and near 1 the sign of C_Q means little. Q is 2.85783 for ²H, −25.58 for ¹⁷O, 772 for ¹¹⁵In, 107 for ⁷¹Ga and 122 for ⁶⁷Zn, in mb (Pyykkö, Mol. Phys. 116, 1328, 2018), the last good to 8%. The cores are frozen, so their polarisation is left out. The atoms described are any H, any hydroxyl's O, the nearest metal to any H on metal and, where electrons are trapped, the nearby metal or pair of metals whose spheres gain most s electrons in r²SCAN. Beside an H, those must also match the metals that hold the electrons in our DFT code. If that leaves no O or no metal, the most changed one is added, which is that within 4 Å whose 1s level the defect moves most, up or down. In, Ga and Zn count as bonded to O within 2.65, 2.35 and 2.5 Å, and to H within 2.45, 2.2 and 2.25, and H to O within 1.3.", "film's_making": "The film is modelled by 8 cubic, periodic and stoichiometric cells of 168 atoms, with no surface and no hydrogen of their own. A learned potential cooled each from a melt, at 10 K/ps from 1,900 to 700 K, at no pressure. r²SCAN relaxed the cells to zero pressure, though a cube keeps a shear stress of about 1 GPa, and aged them: it put a vacancy (neutral, and +2) or a proton at each O, or a hydride beside each metal atom, relaxed, undid that and relaxed again, and kept any form that was over 0.04 eV lower with no O–O or metal–metal bond. A wider search can still find lower ones. A sputtered or ALD film isn't made so, and its structure may differ.", "known_errors": "Against PySCF's r²SCAN with all electrons in 11 small molecules, the gradients at In, Ga and Zn were on average 10 to 12% too small with the usual potentials, and 2 to 4% with semicore ones, which free the next s and p shells. With either they were about 4% too small at O, and 3% too large at H. In four cells of amorphous InGaZnO₄, semicore potentials raised In's by 10%, Ga's by 9% and Zn's by 4%. No value here is corrected for that. In five defects' cells with the usual potentials, a cutoff of 600 eV or four k-points moved an element's in r²SCAN by under 1% on average. No larger cell was tried, and no second code has repeated a film.", "lab_check": "Against seven measured couplings of Zn, Ga and O in crystalline oxides and hydroxides, r²SCAN's median miss was 20%, which misses our bar of 15%, LAK's 20% and HSE06's 18%. r²SCAN's were 20 to 26% too small at three Ga, 43% at the one Zn, and up to 17% too large at three O. With semicore potentials, which we tried afterwards, its median miss was 18%. We found none at In or H, or in a film.", "series": "Quadrupole couplings: added H atoms in amorphous In–Ga–Zn oxide (In:Ga:Zn = 3:1:1)", "cell": {"name": "cell 6, site 84", "atoms_with_no_defect": "In42 Ga14 Zn14 O98", "side_Å": 13.04, "film's_density_g/cm³": 6.27}, "charge": "−1", "hydrogen_is": "H on metal", "atoms_within_4_Å_of_the_defect_or_described_below,_by_their_numbers_in_this_cell,_xyz_in_Å": "H 168: 0.00 0.00 0.00; In 36: -0.72 1.57 0.14; Ga 55: 0.67 -1.50 -1.81; O 101: 1.97 -1.39 -0.47; O 142: -0.73 -2.25 -0.78; O 106: 1.51 2.05 0.69; O 159: -0.61 -1.21 2.28; O 116: 0.81 0.15 -2.59; O 102: -2.70 0.44 0.08; Ga 45: -0.56 -2.60 1.07; In 24: 2.83 0.24 0.46; O 76: -0.62 1.95 2.39; In 3: 0.54 0.31 3.11; O 84: -0.62 2.68 -1.70; O 75: 2.48 -0.25 2.50; Ga 52: -3.35 -0.54 -1.31; In 15: -0.78 1.16 -3.48; O 135: -2.40 2.97 0.81; Ga 42: 2.39 -3.09 0.14; Zn 59: 2.77 0.44 -2.81; O 113: 0.99 -3.67 1.18; O 87: -2.68 0.20 -2.95", "about_this_form": ["This form came from a search for H on metal, which usually isn't the lowest at this charge: in r²SCAN a hydroxyl beside a metal–metal bond is often lower."], "nuclei": [{"nucleus": "²H of atom 168", "is": "an H on metal", "neighbours_(and_how_many_O_each_metal_has)": "In at 1.73 Å (5 O); nearest O at 2.46 and 2.49 Å", "C_Q_MHz": {"r²SCAN": 0.063, "LAK": 0.066, "HSE06": 0.063}, "η": {"r²SCAN": 0.06, "LAK": 0.06, "HSE06": 0.06}}, {"nucleus": "¹⁷O of atom 142", "is": "the most changed O within 4 Å", "neighbours_(and_how_many_O_each_metal_has)": "Ga at 1.89 Å (4 O), Ga at 1.89 Å (4 O), In at 2.21 Å (5 O)", "from_the_defect_Å": 2.49, "in_the_perfect_film": "Ga at 1.88 Å (4 O), Ga at 2.09 Å (5 O), In at 2.15 Å (5 O)", "moved_from_there_Å": 0.2, "in_the_perfect_film_in_r²SCAN": {"C_Q_MHz": 4.73, "η": 0.98}, "C_Q_MHz": {"r²SCAN": 5.15, "LAK": 4.79, "HSE06": 5.4}, "η": {"r²SCAN": 0.84, "LAK": 0.88, "HSE06": 0.81}}, {"nucleus": "¹¹⁵In of atom 36", "is": "the nearest metal to an H on metal", "neighbours": "O at 2.15, 2.28, 2.29, 2.29 and 2.35 Å; H at 1.73 Å; nearest metal Ga at 3.16 Å", "from_the_defect_Å": 1.73, "in_the_perfect_film": "O at 2.10, 2.12, 2.14, 2.26 and 2.26 Å; nearest metal Ga at 3.19 Å", "moved_from_there_Å": 0.17, "in_the_perfect_film_in_r²SCAN": {"C_Q_MHz": 303, "η": 0.34}, "C_Q_MHz": {"r²SCAN": -323, "LAK": -323, "HSE06": -339}, "η": {"r²SCAN": 0.2, "LAK": 0.21, "HSE06": 0.2}}], "other_atoms_within_4_Å": {"columns": "the atom (and its neighbours), its distance from the defect in Å, C_Q in MHz in the perfect film in r²SCAN, the same here in r²SCAN, LAK and HSE06, and η here in r²SCAN", "rows": ["Ga 55 (4 O, was 5 O) 2.44 15.6 29.1 29.2 30.0 0.39", "O 101 (InGa2) 2.46 5.00 5.60 5.35 5.79 0.41", "O 106 (In4) 2.64 3.43 -2.83 -2.71 -3.00 0.70", "O 159 (In2Ga) 2.66 5.21 5.53 5.10 5.80 0.69", "O 116 (InGaZn) 2.71 4.81 6.25 5.88 6.45 0.15", "O 102 (In2Ga) 2.74 4.58 -3.28 -3.09 -3.40 0.84", "Ga 45 (4 O) 2.87 -12.4 -12.2 -12.0 -12.5 0.52", "In 24 (6 O) 2.88 278 276 275 288 0.15", "O 76 (In3Ga) 3.15 -1.53 -1.74 -1.62 -1.84 0.97", "In 3 (5 O) 3.17 163 168 166 176 0.53", "O 84 (In4) 3.23 1.96 1.74 1.61 1.84 0.91", "O 75 (In2Zn2) 3.53 3.17 3.40 3.22 3.55 0.27", "Ga 52 (4 O) 3.64 -21.8 -23.5 -23.5 -24.5 0.43", "In 15 (6 O) 3.76 -162 162 161 172 0.83", "O 135 (In3Ga) 3.91 -1.28 1.11 1.06 1.12 0.83", "Ga 42 (4 O) 3.91 18.3 20.0 19.8 20.7 0.73", "Zn 59 (4 O) 3.97 -15.4 15.2 15.4 15.5 0.93", "O 113 (InGa2) 3.98 5.22 5.22 4.83 5.44 0.75", "O 87 (In3Ga) 3.99 2.27 2.51 2.36 2.64 0.55"]}, "run_times": ["r²SCAN ground state, with core levels and field gradients, in VASP, 2 runs (168 to 169 atoms): 653 to 889 s each on 16 vCPUs (AMD EPYC, Intel Xeon).", "LAK ground state, with core levels and field gradients, in VASP (169 atoms): 535 s on 16 vCPUs (AMD EPYC).", "HSE06 ground state, with core levels and field gradients, in VASP (169 atoms): 4,144 s on 16 vCPUs (AMD EPYC)."]}